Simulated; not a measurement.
{"formula": "Tl6MnBr8", "space_group": "Fm-3m", "property": "band gap", "method": {"name": "HSE06, without phonons or spin–orbit coupling, but for the values that name the coupling", "program": "dft", "known_error": "In our tests on 44 magnetic insulators of 3d metals, HSE06 missed the measured gap, mostly an edge of absorption, by 0.7 eV on average, and was usually too wide."}, "notes": ["Whether the gap is direct is judged in the zone of the magnetic cell, which is twice as large as the crystal's primitive cell and folds its bands.", "Excitations within a partly filled d shell can absorb light far below this gap.", "That is with the moments along c, and is only an estimate, since a magnet's band edges may be other states in the two methods.", "The remaining notes are on the crystal's structure and ground state.", "r²SCAN+U+rVV10 can choose the wrong magnetic order, or give one to a crystal that really has none."], "caution": "The crystal's structure or ground state is in some doubt; see the notes after the results.", "structure": {"cell": {"a": 13.055}, "sites": [["Tl", "24d", 0, 0.25, 0.25], ["Mn", "4a", 0, 0, 0], ["Br", "8c", 0.25, 0.25, 0.25], ["Br", "24e", 0.2095, 0, 0]], "relaxed_in": "r²SCAN+U+rVV10 (U = 1.7 eV on Mn)", "starting_structure": "a calculated one, made by putting other elements into a structure from the Materials Project or the Crystallography Open Database and relaxing it with the learned potential PET-OMat"}, "values": {"band_gap_eV": 2.97, "gap_type": "direct", "least_direct_gap_eV": 2.97, "band_gap_with_spin_orbit_eV": 2.71, "sizes_of_the_largest_moments_within_atomic_spheres_μB": {"Mn": 4.59}}, "ground_state": {"method": "r²SCAN+U+rVV10", "program": "dft", "energy_above_hull_meV_per_atom": 55, "band_gap_eV": 2.55, "band_gap_with_spin_orbit_eV": 2.29, "magnetic_order": "antiferromagnetic", "kind_of_order_is_decided_in_this_method": false}, "notes_on_the_results": {"notes": ["The gap with spin–orbit coupling is HSE06's, less the 0.26 eV that the coupling takes from the gap in r²SCAN+U+rVV10 on this structure.", "The remaining notes are on the crystal's structure and ground state.", "The magnetic order is undecided, since the lowest states are too close to rank with confidence. The spins lie 9.2 Å or more apart and hardly couple, so they would be paramagnetic at all but the lowest temperatures.", "The gap depends on the order: in r²SCAN+U+rVV10 and on the same k-points, another state, with a net moment of 5.0 μB per formula unit, has a gap that is 0.06 eV narrower.", "The ground state's band edges weren't searched for again with spin–orbit coupling, so its gap with that may be too wide."]}, "run_times": {"this_property": ["HSE06 single point with band energies (30 atoms, 8 k-points, bands at 1 k-point, spin-polarised): 55 s on 32 vCPUs (Intel Xeon).", "PBEsol+U single point (30 atoms, 4 k-points, spin-polarised): 19 s on 4 vCPUs (Intel Xeon).", "HSE06 single point (30 atoms, 8 k-points, spin-polarised): 54 s on 32 vCPUs (Intel Xeon).", "Together these used 59 vCPU-minutes."]}}